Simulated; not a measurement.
{"formula": "Fe3Pd6Al", "space_group": "P2_1/m", "property": "orbital make-up of the electronic states", "method": {"name": "r²SCAN, with Löwdin's projections of the states", "program": "our DFT code", "known_error": "In our tests on 61 crystals, our DFT code and VASP agreed within 0.05 eV on a centre and 1 point on a share nine times in ten, but another choice of orbitals often changes a share by 10 to 60% of itself, and typically moves a centre by 0.1 eV, or by 0.3 for an early metal's d and 0.7 for a metal's p."}, "notes": ["Our DFT code projects the states on free atoms' orbitals, made orthogonal by Löwdin's method, and our own script averages over energy, so counts and shares are approximate.", "A shell's centre is the mean energy of the middle 80% of its filled states, over all its element's atoms, and its marks are the means around their 10% and 90% points. Its count includes its share of the bonds, so a formally empty shell has one too.", "Energies are from the Fermi level, and states are counted down to −12 eV, or −17 for Al 3p. A shell may have gaps between its marks, so its centre is a mean and needn't be a level. Weight in a distant band can pull a mark far out, and the centre too.", "Densities of states are of both spins, and are converged to about 5%, except beside narrow peaks and in dips. Those at the Fermi level are averaged over about 0.1 eV, so beside a steep edge they take in its tail.", "The rest of the states lies in shells that aren't named, such as most elements' outer s, or in no orbital, as between the atoms. Most metals' empty p shells aren't projected on, so their neighbours' counts and shares take in part of that weight.", "The remaining notes are on the crystal's structure and ground state.", "r²SCAN puts the magnetic metals Cr, Fe and Co too low in energy beside many of their compounds, so one that has been made can seem unstable, most of all where that element is among its competing phases.", "r²SCAN can give a metal moments that are too large, or that the real one lacks, and can choose the wrong order."], "structure": {"cell": {"a": 8.364, "b": 3.884, "c": 8.721, "beta": 93.89}, "sites": [["Fe", "2e", 0.0611, 0.25, 0.393], ["Fe", "2e", 0.2493, 0.25, -0.0018], ["Fe", "2e", 0.8412, 0.25, 0.8008], ["Pd", "2e", 0.1267, 0.25, 0.6901], ["Pd", "2e", 0.3634, 0.25, 0.3103], ["Pd", "2e", 0.5562, 0.25, 0.8981], ["Pd", "2e", 0.6615, 0.25, 0.1945], ["Pd", "2e", 0.7445, 0.25, 0.501], ["Pd", "2e", 0.962, 0.25, 0.1002], ["Al", "2e", 0.4347, 0.25, 0.6167]], "relaxed_in": "r²SCAN", "starting_structure": "a calculated one from the Alexandria database"}, "values": {"filled_shells": {"Fe 3d": {"electrons_per_atom": 6.5, "centre_eV": -3.52, "lower_mark_eV": -5.4, "upper_mark_eV": -0.8}, "Pd 4d": {"electrons_per_atom": 9.3, "centre_eV": -3.34, "lower_mark_eV": -5.3, "upper_mark_eV": -1.4}, "Al 3p": {"electrons_per_atom": 2.1, "centre_eV": -3.99, "lower_mark_eV": -6.7, "upper_mark_eV": -0.7}}, "states_at_the_fermi_level_per_eV_per_atom": 0.44, "mean_states_per_eV_per_atom_in_ranges_from_the_fermi_level": {"−1.5 to 0 eV": 0.73, "−0.3 to 0 eV": 0.56, "0 to 0.3 eV": 0.52, "0 to 1.5 eV": 0.76}, "shares_at_the_fermi_level_percent": {"Fe 3d": 43, "Pd 4d": 30, "Al 3p": 6, "the rest": 21}, "states_at_the_fermi_level_per_eV_per_atom_of_its_element": {"Fe 3d": 0.63, "Pd 4d": 0.22, "Al 3p": 0.29}}, "ground_state": {"method": "r²SCAN", "program": "our DFT code", "energy_above_hull_meV_per_atom": 41, "magnetic_order": "ferromagnetic"}, "notes_on_the_results": {"notes": ["Within 1.5 eV of the Fermi level the density of states, per eV and atom and averaged over about 0.1 eV, is highest (1.19) at the lower end of that range. Within 1.5 eV of the Fermi level it is lowest (0.44) at the Fermi level."]}, "run_times": {"this_property": ["Our DFT code, r²SCAN single point with density of states (20 atoms, 180 k-points, 1,088-point k-mesh for the density of states, spin-polarised): 7.4 min on 16 vCPUs (Intel Xeon)."]}}